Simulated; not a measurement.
{"formula": "Ba2Pd4Zn3Sn", "space_group": "P-4m2", "property": "plasma frequency and Fermi velocity", "method": {"name": "r²SCAN", "program": "The DFT code and BoltzTraP2 26.3.1", "known_error": "In our tests on 28 metals, its plasma frequencies missed the measured ones by 13% in the median and were mostly too high, most of all in the magnets Fe and FeSn, at 1.7 and 2.6 times the measured."}, "notes": ["BoltzTraP2 interpolated the bands from 234 irreducible k-points. The sums over the Fermi surface are at 300 K, without spin–orbit coupling. The plasma frequency is Drude's, unscreened. All electrons are taken to have one mean free path λ, which isn't calculated. Correlations that make electrons heavier are left out."], "structure": {"cell": {"a": 4.524, "c": 10.669}, "sites": [["Ba", "2g", 0, 0.5, 0.2367], ["Pd", "1a", 0, 0, 0], ["Pd", "1b", 0.5, 0.5, 0], ["Pd", "2g", 0, 0.5, 0.6324], ["Zn", "1c", 0.5, 0.5, 0.5], ["Zn", "2g", 0, 0.5, 0.8809], ["Sn", "1d", 0, 0, 0.5]], "relaxed_in": "r²SCAN", "starting_structure": "a calculated one from the Alexandria database"}, "values": {"plasma_frequency_eV": 4.0, "rms_fermi_velocity_1e5_m_per_s": 5.19, "resistivity_times_mean_free_path_1e-16_ohm_m2": 17.1, "lowest_plasma_frequency_eV": 2.51, "highest_plasma_frequency_eV": 4.56, "resistivity_times_mean_free_path_along_best_axis_1e-16_ohm_m2": 13.1, "resistivity_times_mean_free_path_along_worst_axis_1e-16_ohm_m2": 44.2}, "ground_state": {"method": "r²SCAN", "program": "dft", "energy_above_hull_meV_per_atom": 108, "magnetic_order": "none"}, "notes_on_the_results": {"notes": ["The plasma frequency is 4.56 eV in the ab plane and 2.51 along c, with a root mean square of 4.00. On their own k-mesh, these sums have 0.50 states per eV and atom at the Fermi level.", "The resistivity times λ is 13.1 × 10⁻¹⁶ Ω m² in the ab plane and 44.2 along c, with a harmonic mean of 17.1."]}, "run_times": {"this_property": ["r²SCAN single point with band energies (10 atoms, 196 k-points, bands at 42 k-points): 23 s on 4 vCPUs (AMD EPYC).", "r²SCAN single point with band energies, 4 runs (10 atoms, 196 k-points): from 14 s (bands at 105 k-points) to 39 s (bands at 234 k-points) on 16 vCPUs, summing to 2.0 min.", "BoltzTraP2, band interpolation and Boltzmann transport, 3 runs (10 atoms, 8 bands): from 4 s (42 irreducible k-points) to 6 s (234 irreducible k-points) on 4 vCPUs (AMD EPYC), summing to 15 s.", "Together these used 34 vCPU-minutes."]}}